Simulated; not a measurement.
{"film": "amorphous In–Ga oxide (In:Ga = 1:1)", "defect": "an oxygen vacancy", "series": "Oxygen vacancies in amorphous In–Ga oxide (In:Ga = 1:1), from site to site", "method": "Plane-wave PAW DFT in our DFT code, at the one k-point (¼, ¼, ¼) and at the film's own fixed lattice. r²SCAN found the structures, with the middle of a smooth cutoff at 330 eV in the searches and then at 540 eV. HSE06, DD-PBE0 and HISS are single points at those structures, at 510 eV. DD-PBE0 has 1/ε∞ = 0.275 of exact exchange, by the film's calculated ε∞, and HISS is a double range-separated hybrid. An even number of electrons was relaxed without spin, and then tested for a lower magnetic state in r²SCAN, but in the hybrids only at saddles with a narrow gap. \"HSE06, relaxed\" is no single point, but has each structure converged again in HSE06. At each charge DFT relaxed starting structures about the site, and for a full shell that stayed there a learned potential proposed more. The lowest form at the site was taken, which needn't be the lowest in the cell. Where hops were searched, it then settled, step by step, into any lower minimum that it reaches with its electrons kept, either over less than 0.2 eV or, if that minimum is no hop away, by a way no higher than its lowest hop. Values are for the settled form unless they say otherwise. A vacancy lies at that O site of the perfect film which is left over when all O are matched to those by the least movement, so it can move while trapped electrons stay on some of the same metals. An ionised one often settles at another site, and its main level then includes that move. Annealing, which wasn't done, would let an ionised one find lower sites and the glass close up further about it, and so raise its levels. A formation energy has the Fermi level at the conduction edge, counts O from ½O₂ and H from ½H₂ at rest, and has Kumagai and Oba's correction for a charge's images. A level (q/q′) is the Fermi level at which those charges tie. Levels are counted from the same method's conduction edge in the perfect cell, with its atoms at rest, so a negative one is in the gap and a positive one in the band. That edge is at Γ, from a 2×2×2 mesh. Electrons that spread over more than a quarter of the atoms are the band's, and give no value. Atoms' shares and charges, lengths and harmonic wavenumbers are r²SCAN's. A free energy adds the ideal gas and three modes for each atom that comes or goes, and no other change in the film's vibrations or edges. To see whether the glass itself had relaxed, each full shell's form was undone, with any missing O put back in the best of up to 25 holes. A form one hop away wasn't, and may include such a gain. It's the end of one of the lowest few hops, and others may end lower. In, Ga and Zn count as bonded to O within 2.65, 2.35 and 2.5 Å, and to H within 2.45, 2.2 and 2.25. A bond to O is broken or made if it passes that by 0.15 Å on both sides. Coordinates are in Å from the O, the vacant site, the H or the middle of two H.", "film's_making": "The film is modelled by 8 cubic, periodic and stoichiometric cells of 180 atoms, with no surface and no hydrogen of their own. A learned potential cooled each from a melt, at 10 K/ps from 1,900 to 700 K, at no pressure. r²SCAN relaxed the cells to zero pressure, though a cube keeps a shear stress of about 1 GPa, and aged them: it put a vacancy (neutral, and +2) or a proton at each O, or a hydride beside each metal atom, relaxed, undid that and relaxed again, and kept any form that was over 0.04 eV lower with no O–O or metal–metal bond. A wider search can still find lower ones. A sputtered or ALD film isn't made so, and its structure may differ.", "known_errors": "At 34 sites r²SCAN's search was repeated with twice the effort and another seed. Of their 60 forms, 49 kept their energy within 0.05 eV. Seven came out lower, by up to 0.4 eV (about 30% of r²SCAN's gap), and four higher, by up to 0.75. Forms in five compositions were relaxed again in cells eight times as large, in r²SCAN at the lower cutoff and with no new search. Some bare vacancies then gave their electrons to the band, and fell by 0.4 to 1.5 eV (30% of r²SCAN's gap or more), so the small cell can hold forms that a film wouldn't. They were all three neutral ones whose filled level lay within 0.3 eV of the conduction edge, three of 13 from there to 0.7, and seven of nine at +1 within 0.6, but none of 13 deeper forms. With electrons kept at the defect, 39 levels moved by 0.05 eV (root mean square; 4% of that gap), and 81 formation energies by 0.06, but 20 others, in which more than five atoms move over 0.5 Å, by 0.18 (15%). At the same structures, 16 r²SCAN levels differed in VASP by 0.04 eV, and 40 formation energies by 0.07 (root mean squares; 3 and 5% of the gap). From each method's conduction edge, 29 levels lay on average 0.57 eV higher in r²SCAN than in the RPA with G₀W₀'s edge, and 0.40 higher in HSE06 (19 and 14% of G₀W₀'s gap). DD-PBE0's and HISS's differed from the RPA's by 2 and 5% of it (root mean squares), though their gaps are 17% wider. Where the ionised vacancy barely stays at its site, how far it settles depends on the search. ", "lab_check": "We found no measured thermodynamic level or formation energy of this defect in an amorphous film, so those and their trends with composition are unchecked. In crystalline ZnO, each method makes the vacancy deep, with no stable +1 charge, as is observed. Its filled level's depth there was 32% (1.0 eV) less than its absorption peak's energy in HSE06, which misses our bar of 0.8 eV, and 9 to 11% less in DD-PBE0 and HISS. With no bar set, 53 neutral vacancies' filled levels in amorphous InGaZnO₄ were compared with the mean optical depths of states in two sorts of transistor, which were put down to vacancies only by comparison with DFT. On average HSE06's were 17 and 31% too shallow, DD-PBE0's 36 and 13% too deep, and HISS's within 15%. HSE06's gap of amorphous InGaZnO₄ is 21% under measured ones, and DD-PBE0's and HISS's are 8 to 9% over.", "cell": {"atoms": "In36 Ga36 O108", "side_Å": 13.16, "film's_density_g/cm³": 6.02}, "site": "cell 8, site 88 (In3Ga), an O that was chosen at random, apart from its cell's others", "that_O_in_the_perfect_film": {"its_metals_(and_how_many_O_each_has)": "Ga at 1.94 Å (5 O), In at 2.15 Å (5 O), In at 2.23 Å (6 O), In at 2.25 Å (5 O)", "Bader_charge_e": -1.31, "electron's_potential_energy_over_the_mean_at_O_eV": 0.19, "atoms_within_3.5_Å_xyz": "O 0.00 0.00 0.00; Ga -0.96 0.67 1.54; In 2.02 0.10 -0.71; In -1.52 -1.43 -0.79; In -0.59 1.65 -1.41; O -2.46 -0.34 0.99; O 1.39 2.12 -1.00; O -1.78 0.13 -2.15; O -1.46 2.38 0.48; O -0.60 -0.90 2.70; O 2.54 -1.26 0.85; O -0.05 -2.59 -1.76; O 1.47 -0.21 -2.77; O 0.03 1.96 2.47; In 1.53 -1.54 2.68"}, "cell's_gap_eV": {"r²SCAN": 1.48, "HSE06": 2.55, "DD-PBE0": 3.5, "HISS": 3.57, "HSE06, relaxed": 2.63}, "calculated_static_permittivity_in_the_correction": 12.9, "charges": [{"charge": "+2", "starting_structures": "28, of which 1 went to another place or bonding", "has_settled_at_another_O_site": {"its_metals_(and_how_many_O_each_has)": "In at 2.01 Å (6 O), Ga at 2.02 Å (5 O), In at 2.26 Å (7 O), In at 2.29 Å (6 O)", "Bader_charge_e": -1.3, "electron's_potential_energy_over_the_mean_at_O_eV": 0.46}, "from_the_chosen_site_Å": 6.16, "film's_change": {"furthest_move": "O by 2.86 Å", "move_over_0.5_Å": "6 O, 1 Ga and 1 In", "bonds_broken": "7 In–O and 5 Ga–O", "bonds_made": "7 In–O and 2 Ga–O"}, "atoms_within_3.5_Å_xyz": "O 0.67 0.34 1.26; In 1.91 -0.15 -0.43; In -1.36 1.20 0.97; O -1.61 -0.96 0.97; O 0.70 -1.56 -1.36; Ga 0.06 -1.27 1.92; In -1.76 -1.24 -1.23; O -2.08 0.96 -1.08; O 2.39 1.92 0.08; O 1.21 -2.51 1.29; O -0.14 2.95 0.83; Ga 0.76 -0.65 -3.11; O -1.08 -0.53 -3.05; O 2.27 0.43 -2.52; Ga 1.18 3.24 -0.51", "formation_energy_eV": {"r²SCAN": 1.91, "HSE06": 2.06, "DD-PBE0": 2.91, "HISS": 3.12, "HSE06, relaxed": 2.12}, "of_which_the_images'_correction_in_r²SCAN_eV": 0.39, "formation_energy_at_the_chosen_site,_before_it_settles_eV": {"r²SCAN": 3.46, "HSE06": 3.65, "DD-PBE0": 4.51, "HISS": 4.85, "HSE06, relaxed": 3.72}}, {"charge": "+1", "starting_structures": "3, of which 3 gave electrons to the conduction band", "no_form": "r²SCAN found none here, and the hybrids weren't tried."}, {"charge": "0", "starting_structures": "35, of which 21 gave electrons to the conduction band", "trapped_electrons": {"of_the_highest_filled_level": "Ga with 4 O has 19% (and gains 0.57 e), In with 4 O has 18% (and gains 0.52 e)", "closest_of_those_metals": "Ga–In at 3.09 Å, against 3.78 in the perfect film"}, "film's_change": {"furthest_move": "Ga by 0.48 Å", "bonds_broken": "1 Ga–O"}, "atoms_within_3.5_Å_xyz": "Ga -0.56 0.59 1.29; In 1.87 0.11 -0.55; O -2.16 -0.38 0.84; In -1.64 -1.54 -0.89; In -0.53 1.70 -1.70; O -1.23 2.32 0.36; O -1.73 0.08 -2.17; O 1.37 2.15 -1.10; O -0.47 -0.94 2.65; O 2.58 -1.32 0.92; O 1.39 -0.16 -2.73; O -0.04 -2.58 -1.73; O 0.01 1.91 2.54; Ga -1.94 -2.02 2.05", "trapped_electrons'_Kohn–Sham_level_eV": {"r²SCAN": -0.53, "HSE06": -1.01, "DD-PBE0": -1.82, "HISS": -1.46, "HSE06, relaxed": -1.16}, "formation_energy_eV": {"r²SCAN": 4.4, "HSE06": 4.24, "DD-PBE0": 4.32, "HISS": 4.79, "HSE06, relaxed": 4.22}}], "level_(+2/0)_from_the_conduction_edge_eV": {"r²SCAN": 1.24, "HSE06": 1.09, "DD-PBE0": 0.71, "HISS": 0.83, "HSE06, relaxed": 1.05}, "stable_charge_at_the_conduction_edge,_before_any_hop": {"r²SCAN": "+2", "HSE06": "+2", "DD-PBE0": "+2", "HISS": "+2", "HSE06, relaxed": "+2"}, "those_methods_agree_on_it": true, "levels_with_every_charge_at_the_chosen_site_eV": {"(+2/0)": {"r²SCAN": 0.47, "HSE06": 0.29, "DD-PBE0": -0.09, "HISS": -0.03, "HSE06, relaxed": 0.25}}, "repeats": [{"method": "r²SCAN in VASP 6.6.1, with its usual PAW potentials (In_d, Ga_d, Zn, O and H), at 600 eV and at the same k-point and structures. Where a filled level lies within 0.5 eV of the conduction edge, the lower of a singlet and a triplet is taken. A charged cell's PBEsol start warns of BRMIX, as it begins from neutral atoms. The gases, the alignment, the gap and the edge are VASP's own, the last two from a run at Γ alone.", "cell's_gap_eV": 1.45, "formation_energy_by_charge_eV": {"+2": 2.0, "0": 4.41}, "level_(+2/0)_from_the_conduction_edge_eV": 1.2}], "notes": ["At charge 0, r²SCAN's search found a way under 0.2 eV high on which it gives electrons to the conduction band."], "note_on_the_runs": "A run of rough relaxations has up to four, with the time of all and the steps of the longest.", "run_times": ["rough r²SCAN relaxations of a search, in our DFT code, 29 runs (179 to 180 atoms): 45 to 771 s each on 8 vCPUs (AMD EPYC, Intel Xeon).", "relaxations with a learned potential, and not DFT, 2 runs (179 atoms): 8 to 9 s each on one shared H100.", "r²SCAN relaxation and single point, in our DFT code, 3 runs (179 atoms): 313 to 364 s each on 8 vCPUs (AMD EPYC, Intel Xeon).", "single points in HSE06, DD-PBE0, HISS, with the search for lower states, in our DFT code, 4 runs (179 to 180 atoms): 40 to 59 s each on one H200.", "HSE06 relaxation and single point, in our DFT code, 4 runs (179 to 180 atoms): 24 to 29 s each on one H200.", "the molecule O₂ in each method, in our DFT code (2 atoms): 256 s on 8 vCPUs (AMD EPYC).", "r²SCAN force constants by finite differences, in our DFT code (180 atoms): 327 s on 8 vCPUs (AMD EPYC).", "r²SCAN relaxation and single point, in our DFT code (180 atoms): 12 s on one H200.", "single points in r²SCAN, HSE06, DD-PBE0, HISS, with the search for lower states, in our DFT code (180 atoms): 130 s on one H200.", "single points in HSE06, with the search for lower states, in our DFT code (180 atoms): 44 s on one H200."]}